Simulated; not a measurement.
{"formula": "Ir2AgZn9", "space_group": "P4/mmm", "property": "plasma frequency and Fermi velocity", "method": {"name": "r²SCAN", "program": "The DFT code and BoltzTraP2 26.3.1", "known_error": "In our tests on 28 metals, its plasma frequencies missed the measured ones by 13% in the median and were mostly too high, most of all in the magnets Fe and FeSn, at 1.7 and 2.6 times the measured."}, "notes": ["BoltzTraP2 interpolated the bands from 5325 irreducible k-points. The sums over the Fermi surface are at 300 K, without spin–orbit coupling. The plasma frequency is Drude's, unscreened. All electrons are taken to have one mean free path λ, which isn't calculated. Correlations that make electrons heavier are left out."], "values": {"plasma_frequency_eV": 5.75, "rms_fermi_velocity_1e5_m_per_s": 8.19, "resistivity_times_mean_free_path_1e-16_ohm_m2": 12.7, "lowest_plasma_frequency_eV": 4.19, "highest_plasma_frequency_eV": 6.38, "resistivity_times_mean_free_path_along_best_axis_1e-16_ohm_m2": 10.5, "resistivity_times_mean_free_path_along_worst_axis_1e-16_ohm_m2": 22.1}, "structure": {"cell": {"a": 3.83, "c": 11.438}, "sites": [["Ir", "2g", 0, 0, 0.3398], ["Ag", "1a", 0, 0, 0], ["Zn", "1c", 0.5, 0.5, 0], ["Zn", "2e", 0, 0.5, 0.5], ["Zn", "2h", 0.5, 0.5, 0.3362], ["Zn", "4i", 0, 0.5, 0.1765]], "relaxed_in": "r²SCAN", "starting_structure": "a calculated one from the Alexandria database"}, "ground_state": {"method": "r²SCAN", "program": "dft", "energy_above_hull_meV_per_atom": 51, "magnetic_order": "none"}, "notes_on_the_results": {"notes": ["The plasma frequency is 6.38 eV in the ab plane and 4.19 along c, with a root mean square of 5.75. On their own k-mesh, these sums have 0.26 states per eV and atom at the Fermi level.", "The resistivity times λ is 10.5 × 10⁻¹⁶ Ω m² in the ab plane and 22.1 along c, with a harmonic mean of 12.7."]}, "run_times": {"this_property": ["r²SCAN single point with band energies (12 atoms, 256 k-points, bands at 56 k-points): 28 s on 4 vCPUs (AMD EPYC).", "r²SCAN single point with band energies, 14 runs (12 atoms, 256 k-points): from 11 s (bands at 126 k-points) to 38 s (bands at 1,332 k-points) on 16 vCPUs (AMD EPYC), summing to 5.8 min.", "BoltzTraP2, band interpolation and Boltzmann transport, 5 runs (12 atoms, 7 bands): from 9 s (56 irreducible k-points) to 32 s (1,944 irreducible k-points) on 4 vCPUs (Intel Xeon), summing to 77 s.", "BoltzTraP2, band interpolation and Boltzmann transport (12 atoms, 7 bands, 5,325 irreducible k-points): 2.1 min on 32 vCPUs (Intel Xeon).", "Together these used 2.8 vCPU-hours."]}}